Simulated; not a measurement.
{"formula": "RbLiSbCl6", "space_group": "P312", "property": "a calculation that gave no result", "of": {"calculation": "magnetocrystalline anisotropy", "settings": {"functional": "r2SCAN", "self-consistent": false}}, "method": {"name": "magnetocrystalline anisotropy, for the crystal as relaxed in r²SCAN+rVV10", "program": "dft"}, "notes": ["The remaining notes are on the crystal's structure and ground state.", "r²SCAN+rVV10 can choose the wrong magnetic order, or give one to a crystal that really has none."], "caution": "The crystal's structure or ground state is in some doubt; see the notes after the results.", "structure": {"cell": {"a": 6.543, "c": 7.237}, "sites": [["Rb", "1a", 0, 0, 0], ["Li", "1d", "1/3", "2/3", 0.5], ["Sb", "1f", "2/3", "1/3", 0.5], ["Cl", "6l", 0.369, 0.0027, 0.7007]], "relaxed_in": "r²SCAN+rVV10", "starting_structure": "a calculated one from the Alexandria database"}, "ground_state": {"method": "r²SCAN+rVV10", "program": "dft", "energy_above_hull_meV_per_atom": 79, "magnetic_order": "antiferromagnetic", "kind_of_order_is_decided_in_this_method": false}, "notes_on_the_results": {"notes": ["The anisotropy is not settled, since the spins' response to spin–orbit coupling could not be solved in second variation. Self-consistent runs, which don't need that response, weren't made.", "The remaining notes are on the crystal's structure and ground state.", "The magnetic order is undecided, since the lowest states are too close to rank with confidence.", "The gap depends on the order: in r²SCAN+rVV10 and on the same k-points, another state, with a net moment of 1.0 μB per formula unit, has a gap that is 0.13 eV narrower.", "In r²SCAN+rVV10, a gap as narrow as this crystal's is often half the real one, or less.", "By the formula's charges, its Sb has a partly filled s shell, so in the real crystal those ions may split into two valences, and have no moments. In our tests the lowest forms of BaBiO₃, SrBiO₃ and BiO₂ had two Bi sites and no moments."]}, "run_times": {"this_calculation": ["r²SCAN single point with force-theorem magnetic anisotropy, stopped by an error (18 atoms, 32 k-points, spin-polarised): 1.7 min on 16 vCPUs (Intel Xeon).", "r²SCAN single point (18 atoms, 32 k-points, spin-polarised): 29 s on 4 vCPUs (Intel Xeon).", "pymatgen, Ewald sums of magnetic dipoles: 1 s on 4 vCPUs (AMD EPYC).", "Together these used 29 vCPU-minutes."]}}